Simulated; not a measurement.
{"formula": "Mn3Ni7Ge2", "space_group": "I4/mmm", "property": "Bader charges", "method": {"name": "r²SCAN, with Bader's analysis of the density", "program": "our DFT code", "known_error": "In our tests on over 100 crystals, our DFT code's and VASP's mean charges of an element differed by 0.01 e in the median, and by about 0.3 e at most, in perchlorates, where our DFT code's match a calculation with all the electrons."}, "notes": ["Sites are numbered by element in the order of the structure's list, and are given only where an element's atoms differ by 0.05 e or more.", "A Bader charge is not an oxidation state: in a salt it's usually smaller, and in an alloy it also counts how the atoms share the space.", "Our own script averages the atoms' charges, and gives any maximum of the density on a bond between two like atoms of a non-metal or metalloid to those atoms.", "Electrons between the atoms, as in an electride, count as an atom's unless the density has a maximum there.", "The remaining notes are on the crystal's structure and ground state.", "r²SCAN can give a metal moments that are too large, or that the real one lacks, and can choose the wrong order."], "structure": {"cell": {"a": 3.73, "c": 20.341}, "sites": [["Mn", "2a", 0, 0, 0], ["Mn", "4e", 0, 0, 0.1649], ["Ni", "2b", 0, 0, 0.5], ["Ni", "4d", 0, 0.5, 0.25], ["Ni", "8g", 0, 0.5, 0.0835], ["Ge", "4e", 0, 0, 0.3337]], "relaxed_in": "r²SCAN", "starting_structure": "a calculated one from the Alexandria database"}, "values": {"mean_charges_e": {"Mn": 0.7, "Ni": -0.25, "Ge": -0.16}, "charges_of_unlike_sites_e": {"Ni1": -0.17, "Ni2": -0.26, "Ni3": -0.27}, "mean_basin_volumes_Å3": {"Mn": 10.2, "Ni": 11.8, "Ge": 13.9}}, "ground_state": {"method": "r²SCAN", "program": "our DFT code", "energy_above_hull_meV_per_atom": 25, "magnetic_order": "ferromagnetic"}, "run_times": {"this_property": ["Our DFT code, r²SCAN single point with Bader charges (12 atoms, 675 k-points, spin-polarised): 40 s on 16 vCPUs (AMD EPYC)."]}}